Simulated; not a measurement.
{"formula": "Tl3InGa2I6", "space_group": "C2/m", "property": "electric field gradients and quadrupole couplings", "method": {"name": "r²SCAN+rVV10", "program": "dft", "known_error": "In our tests on 74 crystals, 83 quadrupole couplings of various elements lay typically 10% from the measured ones, and within 25% four times in five, though small ones can be far off."}, "notes": ["The gradients are for atoms at rest. Vzz is the tensor's principal value of largest size. A coupling is the size of eQVzz/h, for the isotope's tabulated quadrupole moment Q (Stone, IAEA, INDC(NDS)-0833, 2021). A site's number counts its element's sites in the structure's order.", "Spin–orbit coupling is left out, which can move the gradients at and beside Tl, In and I. In our tests it moved some heavy elements' by next to nothing, and Bi's in Bi₂Se₃ by over half.", "We haven't compared a gradient at Tl1 and Tl2 with measurement, so the known error doesn't cover it.", "The remaining notes are on the crystal's structure and ground state.", "Without spin–orbit coupling, the gap in r²SCAN+rVV10 of a halide of Tl or Pb is typically about 10% too narrow.", "With spin–orbit coupling a gap in r²SCAN+rVV10 is usually too narrow, so it needn't be nearer the real one than the gap without."], "caution": "Some of these results are doubtful; see the notes after them.", "values": {"sites": {"Tl1": {"Vzz_1e21_V_per_m2": 4.04, "asymmetry": 0.3}, "Tl2": {"Vzz_1e21_V_per_m2": -2.04, "asymmetry": 0.9}, "In": {"Vzz_1e21_V_per_m2": 1.3, "asymmetry": 0.21, "isotope": "115In", "quadrupole_coupling_size_MHz": 24.3, "highest_NQR_line_MHz": 4.04}, "Ga": {"Vzz_1e21_V_per_m2": -0.47, "asymmetry": 0.67, "isotope": "69Ga", "quadrupole_coupling_size_MHz": 1.93, "highest_NQR_line_MHz": 1.03}, "I1": {"Vzz_1e21_V_per_m2": -0.99, "asymmetry": 0.52, "Vzz_axis": "at 70° to its shortest bond (to Ga)", "isotope": "127I", "quadrupole_coupling_size_MHz": 16.4, "highest_NQR_line_MHz": 4.71}, "I2": {"Vzz_1e21_V_per_m2": 0.91, "asymmetry": 0.86, "Vzz_axis": "at 36° to its shortest bond (to Ga)", "isotope": "127I", "quadrupole_coupling_size_MHz": 15.1, "highest_NQR_line_MHz": 4.09}, "I3": {"Vzz_1e21_V_per_m2": -0.51, "asymmetry": 0.99, "isotope": "127I", "quadrupole_coupling_size_MHz": 8.51, "highest_NQR_line_MHz": 2.26}}}, "structure": {"cell": {"a": 20.947, "b": 4.787, "c": 9.644, "beta": 103.45}, "sites": [["Tl", "2a", 0, 0, 0], ["Tl", "4i", 0.3364, 0, 0.6679], ["In", "2c", 0, 0, 0.5], ["Ga", "4i", 0.3302, 0, 0.1633], ["I", "4i", 0.1687, 0, 0.5981], ["I", "4i", 0.1709, 0, 0.0728], ["I", "4i", 0.492, 0, 0.2481]], "relaxed_in": "r²SCAN+rVV10", "starting_structure": "a calculated one from the Alexandria database"}, "ground_state": {"method": "r²SCAN+rVV10", "program": "dft", "energy_above_hull_meV_per_atom": 84, "magnetic_order": "none"}, "notes_on_the_results": {"notes": ["By Löwdin's projections, I1's p orbital along the axis of Vzz holds 1.73 electrons, and the two across it 1.73 each on average; I2's p orbital along the axis of Vzz holds 1.72 electrons, and the two across it 1.73 each on average; I3's p orbital along the axis of Vzz holds 1.73 electrons, and the two across it 1.73 each on average. These counts move charge from anions to cations, so they compare only between sites with like neighbours, and to about 0.03 electron. In our tests an imbalance of under 0.2 electron followed the gradient poorly.", "Where the asymmetry is near 1, Vzz's sign and axis say little."]}, "run_times": {"this_property": ["r²SCAN+rVV10 single point with electric field gradients (12 atoms, 96 k-points): 13 s on 16 vCPUs (Intel Xeon).", "r²SCAN+rVV10 single point (12 atoms, 96 k-points): 18 s on 16 vCPUs (Intel Xeon).", "Together these used 8.3 vCPU-minutes."]}}